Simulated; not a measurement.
{"formula": "Hg2CrTa2Se6", "space_group": "C2/m", "property": "magnetic ground state among collinear orders", "method": {"name": "r²SCAN+rVV10", "program": "dft", "known_error": "On metals of V to Ni other than oxides and halides in our tests, it told rightly whether a magnet has a net moment or is an antiferromagnet in 82 of 96, made strong magnets' net moments 14% too large on average, and gave moments to 13 of 22 that have no magnetic order. Its competing phases and elements may have used any of our builds. Put on one zero, their energies agreed within 0.13 meV per atom in nine of ten, but about one magnetic run in fifty ended in another state."}, "notes": ["The moments are spins alone, and a site's is that within a sphere whose radius is about 0.4 of its atom's shortest bond.", "The values with spin–orbit coupling rest on a further run, with no atom moved and the spins started along c. All the others leave it out.", "In our tests, without rVV10, r²SCAN made most magnetic metals' net moments too large, a few by over half. A weak moment can be several times too large, and even a large one may not be real.", "Without a U, r²SCAN+rVV10 can turn an insulating sulfide or selenide with moments into a metal, as r²SCAN did GaV₄S₈ in our tests, though most such metals had no gap in HSE06 either."], "caution": "Some of these results are doubtful; see the notes after them.", "structure": {"cell": {"a": 6.072, "b": 10.513, "c": 9.114, "beta": 104.7}, "sites": [["Hg", "4g", 0, 0.1789, 0], ["Cr", "2c", 0, 0, 0.5], ["Ta", "4h", 0, 0.3331, 0.5], ["Se", "4i", 0.2583, 0, 0.3218], ["Se", "8j", 0.2313, 0.163, 0.6788]], "relaxed_in": "r²SCAN+rVV10", "starting_structure": "a calculated one from the Alexandria database"}, "values": {"magnetic_order": "ferromagnetic", "kind_of_order_is_decided_in_this_method": false, "net_moment_μB_per_formula_unit": 2.0, "magnetisation_T": 0.083, "site_moments_μB": {"Cr": 2.64, "Ta": -0.23}, "spin_polarisation_at_fermi_level_percent": -98, "whole_band_gap_of_the_insulating_spin_eV": 0.42, "with_spin_orbit": {"sizes_of_spin_moments_μB": {"Cr": 2.64, "Ta": 0.22}, "net_spin_moment_μB_per_formula_unit": 2.02}, "without_it_on_the_same_k_points": {"sizes_of_spin_moments_μB": {"Cr": 2.64, "Ta": 0.23}, "net_spin_moment_μB_per_formula_unit": 2.0}, "list_of_orders": [{"order": "parallel spins", "energy_meV_per_magnetic_atom": 0}, {"order": "spins opposed in none of the Cr–Cr pairs at 6.07 Å and all at 9.11 Å", "energy_meV_per_magnetic_atom": 3.8}, {"order": "spins opposed in 1/3 of the Cr–Cr pairs at 6.07 Å and none at 9.11 Å", "energy_meV_per_magnetic_atom": 39}, {"order": "spins opposed in 2/3 of the Cr–Cr pairs at 6.07 Å and none at 9.11 Å", "energy_meV_per_magnetic_atom": 66}]}, "ground_state": {"method": "r²SCAN+rVV10", "program": "dft", "energy_above_hull_meV_per_atom": 84}, "notes_on_the_results": {"notes": ["By their coarse meshes of k-points, the list's energies can be several meV off.", "The polarisation is averaged over about 0.1 eV, and is negative since it favours the minority spin.", "The crystal's strongest bonds, judged by their lengths, formed layers before its relaxation, and now form a three-dimensional network.", "The magnetic order is undecided, since the lowest states are too close to rank with confidence. One of them has opposed spins and no net moment, and the values are for another.", "This is the lowest state found from 12 collinear starts. The list's distances and energies, per Cr, are from rougher runs with fewer k-points, on the structure relaxed from parallel spins. With the two compared states relaxed and with the full k-points, the best other state lies 1.3 meV per Cr higher. The list leaves out further states, from +75 up.", "It is a half-metal, with its gap in the majority spin."]}}